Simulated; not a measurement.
{"formula": "C26H22Ag2F14O4S2", "space_group": "P-1", "property": "effective masses", "method": {"name": "r²SCAN+rVV10 without spin–orbit coupling or phonons, as the bare bands' conductivity masses, averaged over each edge's carriers at 300 K", "program": "The DFT code and BoltzTraP2 26.3.1"}, "notes": ["A carrier's mass is the harmonic mean over directions.", "The distance to the next band is the least at one k-point, among the states within 0.1 eV of the edge.", "Values are capped at 50 mₑ. A heavier mass is only rough, and the interpolation's noise can make it far too light.", "Coordinates of k are in the reciprocal axes of the conventional cell.", "The remaining notes are on the crystal's structure and ground state.", "r²SCAN+rVV10 puts Cu's and Ag's filled d levels too high, so such a compound's gap is typically 0.6 to 1.1 eV too narrow, and can close."], "caution": "Some of these results are doubtful; see the notes after them.", "values": {"electron_mass_mₑ": 8.4, "electron_masses_by_direction_mₑ": {"at 7° from a": 3.6, "at 5° from c": 12, "normal to the ac plane": "over 50"}, "electron_mass_within_layers_mₑ": 7.2, "electron_density_of_states_mass_mₑ": 8.3, "effective_density_of_conduction_states_at_300_K_per_cm3": 6e+20, "conduction_bottom_at": "near k = (0.07, −0.26, 0.41)", "distance_to_the_next_conduction_band_eV": 0.0, "hole_mass_mₑ": 2.3, "hole_masses_by_direction_mₑ": {"at 2° from a": 0.91, "at 7° from the normal to the ac plane": 5.2, "normal to the ab plane": "over 50"}, "hole_mass_within_layers_mₑ": 1.6, "hole_density_of_states_mass_mₑ": 2.7, "effective_density_of_valence_states_at_300_K_per_cm3": 1.1e+20, "valence_top_at": "zone-boundary point k = (0, 0.5, 0)", "distance_to_the_next_valence_band_eV": 0.17}, "structure": {"cell": {"a": 4.825, "b": 11.876, "c": 13.113, "alpha": 96.92, "beta": 88.45, "gamma": 97.9}, "sites": [["Ag", "2i", 0.254, 0.0495, 0.4478], ["H", "2i", 0.0017, 0.6746, 0.5715], ["H", "2i", 0.0491, 0.314, 0.0795], ["H", "2i", 0.1, 0.2866, 0.2609], ["H", "2i", 0.1542, 0.7324, 0.4616], ["H", "2i", 0.2008, 0.4891, 0.5414], ["H", "2i", 0.3375, 0.7998, 0.0237], ["H", "2i", 0.3057, 0.5305, 0.4205], ["H", "2i", 0.3233, 0.0599, 0.0561], ["H", "2i", 0.3823, 0.2998, 0.4908], ["H", "2i", 0.3688, 0.0328, 0.2382], ["H", "2i", 0.4939, 0.6576, 0.6291], ["C", "2i", 0.0728, 0.7619, 0.7832], ["C", "2i", 0.1009, 0.747, 0.8857], ["C", "2i", 0.1298, 0.153, 0.6732], ["C", "2i", 0.2235, 0.2266, 0.7759], ["C", "2i", 0.1916, 0.7201, 0.5411], ["C", "2i", 0.3172, 0.8113, 0.9438], ["C", "2i", 0.266, 0.8406, 0.7387], ["C", "2i", 0.3648, 0.3485, 0.7605], ["C", "2i", 0.3888, 0.4363, 0.8585], ["C", "2i", 0.375, 0.5324, 0.4997], ["C", "2i", 0.4395, 0.6562, 0.5482], ["C", "2i", 0.5067, 0.8904, 0.8992], ["C", "2i", 0.4827, 0.9055, 0.7965], ["O", "2i", 0.1098, 0.9009, 0.327], ["O", "2i", 0.3137, 0.1561, 0.6043], ["S", "2i", 0.2372, 0.8643, 0.608], ["F", "2i", 0.005, 0.2373, 0.8415], ["F", "2i", 0.1398, 0.4628, 0.8911], ["F", "2i", 0.2127, 0.391, 0.6921], ["F", "2i", 0.4081, 0.173, 0.8218], ["F", "2i", 0.3745, 0.6552, 0.2774], ["F", "2i", 0.5094, 0.3943, 0.9336], ["F", "2i", 0.5482, 0.5322, 0.8371]], "relaxed_in": "r²SCAN+rVV10", "starting_structure": "a measured one from the Crystallography Open Database"}, "ground_state": {"method": "r²SCAN+rVV10", "program": "dft", "energy_above_hull_meV_per_atom": 276, "magnetic_order": "none"}, "notes_on_the_results": {"notes": ["Electrons, whose edge lies at a point near k = (0.07, −0.26, 0.41): 3.64 mₑ at 7° from a, 12.4 at 5° from c and 380 normal to the ac plane, with a harmonic mean of 8.38. Within the layers the mass runs from 3.67 mₑ along a to 270 at 7° from the normal to the ac plane, with a harmonic mean of 7.24, or 6.84 with the heavier counted as 50. Their density-of-states mass, with all bands and valleys, is 8.34 mₑ. At the edge's own wavevector, the next band lies 0.09 eV higher. Among the states within 0.1 eV of the edge, that vertical distance falls to zero.", "Holes, whose edge lies at the zone-boundary point k = (0, 0.5, 0): 0.91 mₑ at 2° from a, 5.23 at 7° from the normal to the ac plane and 53 normal to the ab plane, with a harmonic mean of 2.30. Within the layers the mass runs from 0.91 mₑ at 2° from a to 5.23 at 7° from the normal to the ac plane, with a harmonic mean of 1.55. Their density-of-states mass, with all bands and valleys, is 2.74 mₑ. At the edge's own wavevector, the next band lies 0.61 eV lower. Among the states within 0.1 eV of the edge, that vertical distance falls to about 0.17 eV.", "The remaining notes are on the crystal's structure and ground state.", "Its volume ends 6% smaller than in the measured structure from which it began. The calculation leaves out thermal and zero-point expansion."], "on_the_method": {"known_error": "We have no test on bands as narrow as its electrons', whose masses depend strongly on the functional, and whose real carriers often hop as small polarons, while in our tests the holes' masses of nine semiconductors were 13% off HSE06's."}}, "run_times": {"this_property": ["r²SCAN+rVV10 single point with band energies, 6 runs (70 atoms, 16 k-points): from 12 s (bands at 1 k-point) to 96 s (bands at 320 k-points) on 16 vCPUs (AMD EPYC), summing to 6.0 min.", "BoltzTraP2, band interpolation and Boltzmann transport (70 atoms, 6 bands, 557 irreducible k-points): 7 s on 4 vCPUs (Intel Xeon).", "Together these used 96 vCPU-minutes."]}}